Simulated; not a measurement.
{"series": "Hyperfine couplings: single H atoms in oxygen vacancies in amorphous Ga–Zn oxide (Ga:Zn = 1:5)", "what_changes": "the site", "about": "These values are gathered from the members' own records, and the series may have further members that aren't given here. A pair of members is compared in the methods that have both. The methods disagree on it if two put it in opposite orders, each by more than any stated margin, and it's otherwise too close to tell if one is within that margin. Signs are counted likewise. A percentage is null where the mean size is within the margin. Agreement between methods doesn't show that they're right.", "quantities": [{"quantity": "the standard deviation of the whole ESR pattern at charge 0 (with one electron trapped on metals), in mT", "methods_and_checks": ["Plane-wave PAW DFT in VASP 6.6.1, with the potentials In_d, Ga_d_GW, Zn, O and H, at 450 eV, in a periodic amorphous cell of about 72 metal atoms, made self-consistent at the one k-point (¼, ¼, ¼). Each run begins with a rough one in PBEsol, which in a charged cell gives a BRMIX warning, as it starts from neutral atoms. Every run is a single point at a structure that r²SCAN relaxed in our DFT code, in a cell that a learned potential had quenched. A defect's structure is a minimum from a search about one site. It needn't be the lowest there, nor its charge the stable one. The cell has one defect for about 100 O, and a uniform background cancels any charge. Its O are matched to the perfect film's by the least movement, which also names any vacant site, and a distance from the defect is from the nearest of that site and its H. r²SCAN and LAK are meta-GGAs, and HSE06 is a screened hybrid. A hyperfine coupling, as ESR or ENDOR sees it, is between the cell's one unpaired electron and a nucleus, with the atoms at rest, scalar relativity and no spin–orbit coupling. It has an isotropic (Fermi contact) part and a dipolar one, and its principal values include both. The core's polarisation is included for O, and left out for the metals. The nuclear g-factors are 5.586 for ¹H, −0.758 for ¹⁷O, 1.231 for ¹¹⁵In, 1.344 for ⁶⁹Ga and 0.350 for ⁶⁷Zn, from PySCF's table. An atom's spin is that within its own sphere, so the atoms' spins add up to less than one, and H's small sphere holds only about 37% of a neutral H atom's. The spread is the share of the atoms over which the spin lies, by the participation ratio of their spins' sizes. The pattern's standard deviation is that in field of all the ESR lines together, resolved splittings included, from the couplings of all the cell's In, Ga and H, taken as those isotopes, over all directions, at a g of 2 and in a much greater field. It isn't one line's width, and where one nucleus gives most of it, ESR may see separate lines. In, Ga and Zn count as bonded to O within 2.65, 2.35 and 2.5 Å, and to H within 2.45, 2.2 and 2.25, and H to O within 1.3. Such a form is almost never the stable one, and many sites have none. Of about 2,100, 99% lay over the mean of the two neighbouring charges in HSE06, and a neutral H atom by 1.7 to 3.2 eV. In eight small radicals in r²SCAN, each element's largest principal values were on average within 3% of those of PySCF with all electrons. In another, whose spin lies in a p orbital of O, r²SCAN's isotropic part there was 50% too large, and HSE06's 4%. At a Zn with spin in its d shell, the core's term that is left out can exceed the isotropic coupling. In six defects' cells in r²SCAN, four k-points moved the largest isotropic coupling by at most 3%, though in three the gap closed, so a larger cell, which wasn't tried, might not hold the electron so. LAK's and HSE06's values are at r²SCAN's structure, and would differ at their own. No second code has repeated a film. Against the largest principal values at ten nuclei, of interstitial Zn in ZnSe, H in CaF₂, muonium in MgO and the radicals ZnH, GaO and InO, HSE06's median miss was 5%, with eight within 30%, which passes our bars of 15% and three quarters. r²SCAN's was 5%, and LAK's 6%. But the only Ga and In among them, in GaO and InO, were 46 and 68% too small in HSE06, 30 and 44% in r²SCAN, and 10 and 12% in LAK. We found no measured coupling of a vacancy, or in a film."], "members": [{"member": "cell 1, site 76", "note": "Its form is shallow in r²SCAN, and may ionise in a larger cell.", "r²SCAN": 3.4, "LAK": 2.8, "HSE06": 2.7}, {"member": "cell 1, site 86", "note": "Its form is shallow in r²SCAN, and may ionise in a larger cell.", "r²SCAN": 116.0, "LAK": 125.1, "HSE06": 122.8}, {"member": "cell 2, site 108", "note": "Its form is shallow in r²SCAN, and may ionise in a larger cell. Its form lies over another that a wider search found at its site.", "r²SCAN": 4.3, "LAK": 4.0, "HSE06": 3.8}, {"member": "cell 2, site 142", "note": "Its form lies over another that a wider search found at its site."}, {"member": "cell 2, site 83", "note": "Its form lies over another that a wider search found at its site. Its form relaxes to another structure in HSE06.", "r²SCAN": 41.3, "LAK": 42.3, "HSE06": 44.8}, {"member": "cell 2, site 83, from a later search", "note": "Its form lies over another that a wider search found at its site."}, {"member": "cell 3, site 119", "note": "Its form is shallow in r²SCAN, and may ionise in a larger cell.", "r²SCAN": 134.6, "LAK": 144.9, "HSE06": 142.8}, {"member": "cell 3, site 84", "note": "Its form is shallow in r²SCAN, and may ionise in a larger cell.", "r²SCAN": 1.9}, {"member": "cell 4, site 130", "note": "Its form lies over another that a wider search found at its site.", "r²SCAN": 86.4, "LAK": 90.0, "HSE06": 89.1}, {"member": "cell 4, site 130, from a later search", "note": "Its form is shallow in r²SCAN, and may ionise in a larger cell.", "r²SCAN": 103.3, "LAK": 112.8, "HSE06": 114.2}, {"member": "cell 4, site 141", "note": "Its form lies over another that a wider search found at its site.", "r²SCAN": 1.0, "HSE06": 0.8}, {"note": "Its form is shallow in r²SCAN, and may ionise in a larger cell.", "r²SCAN": 82.4, "LAK": 87.1, "HSE06": 86.6}, {"member": "cell 4, site 96", "note": "Its form lies over another that a wider search found at its site.", "r²SCAN": 69.9, "LAK": 75.8, "HSE06": 74.6}, {"member": "cell 4, site 96, from a later search", "note": "Its form is shallow in r²SCAN, and may ionise in a larger cell.", "r²SCAN": 0.7, "LAK": 0.5, "HSE06": 0.4}, {"member": "cell 5, site 116", "note": "Its form is shallow in r²SCAN, and may ionise in a larger cell.", "r²SCAN": 67.0, "LAK": 71.7, "HSE06": 73.9}, {"member": "cell 5, site 117", "note": "Its form is shallow in r²SCAN, and may ionise in a larger cell. Its form lies over another that a wider search found at its site.", "r²SCAN": 3.3, "LAK": 2.9, "HSE06": 2.8}, {"member": "cell 5, site 117, from a later search", "note": "Its form is shallow in r²SCAN, and may ionise in a larger cell.", "r²SCAN": 3.5, "LAK": 2.9, "HSE06": 2.7}, {"member": "cell 5, site 81", "note": "Its form is shallow in r²SCAN, and may ionise in a larger cell.", "r²SCAN": 69.7, "LAK": 73.2, "HSE06": 73.4}, {"member": "cell 6, site 100", "note": "Its form relaxes to another structure in HSE06.", "r²SCAN": 48.8, "LAK": 51.4, "HSE06": 51.9}, {"member": "cell 6, site 113"}, {"member": "cell 7, site 113", "note": "Its form is shallow in r²SCAN, and may ionise in a larger cell. Its form lies over another that a wider search found at its site.", "r²SCAN": 6.7, "LAK": 6.1, "HSE06": 5.8}, {"note": "Its form is shallow in r²SCAN, and may ionise in a larger cell.", "r²SCAN": 3.0, "LAK": 2.4, "HSE06": 2.1}, {"member": "cell 7, site 131"}, {"member": "cell 7, site 147", "note": "Its form is shallow in r²SCAN, and may ionise in a larger cell.", "LAK": 1.4}]}, {"quantity": "¹H's isotropic coupling at an H that isn't a hydroxyl's at charge 0 (with one electron trapped on metals), in MHz", "methods_and_checks": ["Plane-wave PAW DFT in VASP 6.6.1, with the potentials In_d, Ga_d_GW, Zn, O and H, at 450 eV, in a periodic amorphous cell of about 72 metal atoms, made self-consistent at the one k-point (¼, ¼, ¼). Each run begins with a rough one in PBEsol, which in a charged cell gives a BRMIX warning, as it starts from neutral atoms. Every run is a single point at a structure that r²SCAN relaxed in our DFT code, in a cell that a learned potential had quenched. A defect's structure is a minimum from a search about one site. It needn't be the lowest there, nor its charge the stable one. The cell has one defect for about 100 O, and a uniform background cancels any charge. Its O are matched to the perfect film's by the least movement, which also names any vacant site, and a distance from the defect is from the nearest of that site and its H. r²SCAN and LAK are meta-GGAs, and HSE06 is a screened hybrid. A hyperfine coupling, as ESR or ENDOR sees it, is between the cell's one unpaired electron and a nucleus, with the atoms at rest, scalar relativity and no spin–orbit coupling. It has an isotropic (Fermi contact) part and a dipolar one, and its principal values include both. The core's polarisation is included for O, and left out for the metals. The nuclear g-factors are 5.586 for ¹H, −0.758 for ¹⁷O, 1.231 for ¹¹⁵In, 1.344 for ⁶⁹Ga and 0.350 for ⁶⁷Zn, from PySCF's table. An atom's spin is that within its own sphere, so the atoms' spins add up to less than one, and H's small sphere holds only about 37% of a neutral H atom's. The spread is the share of the atoms over which the spin lies, by the participation ratio of their spins' sizes. The pattern's standard deviation is that in field of all the ESR lines together, resolved splittings included, from the couplings of all the cell's In, Ga and H, taken as those isotopes, over all directions, at a g of 2 and in a much greater field. It isn't one line's width, and where one nucleus gives most of it, ESR may see separate lines. In, Ga and Zn count as bonded to O within 2.65, 2.35 and 2.5 Å, and to H within 2.45, 2.2 and 2.25, and H to O within 1.3. Such a form is almost never the stable one, and many sites have none. Of about 2,100, 99% lay over the mean of the two neighbouring charges in HSE06, and a neutral H atom by 1.7 to 3.2 eV. In eight small radicals in r²SCAN, each element's largest principal values were on average within 3% of those of PySCF with all electrons. In another, whose spin lies in a p orbital of O, r²SCAN's isotropic part there was 50% too large, and HSE06's 4%. At a Zn with spin in its d shell, the core's term that is left out can exceed the isotropic coupling. In six defects' cells in r²SCAN, four k-points moved the largest isotropic coupling by at most 3%, though in three the gap closed, so a larger cell, which wasn't tried, might not hold the electron so. LAK's and HSE06's values are at r²SCAN's structure, and would differ at their own. No second code has repeated a film. Against the largest principal values at ten nuclei, of interstitial Zn in ZnSe, H in CaF₂, muonium in MgO and the radicals ZnH, GaO and InO, HSE06's median miss was 5%, with eight within 30%, which passes our bars of 15% and three quarters. r²SCAN's was 5%, and LAK's 6%. But the only Ga and In among them, in GaO and InO, were 46 and 68% too small in HSE06, 30 and 44% in r²SCAN, and 10 and 12% in LAK. We found no measured coupling of a vacancy, or in a film."], "members": [{"note": "Its form is shallow in r²SCAN, and may ionise in a larger cell.", "r²SCAN": 62.0, "LAK": 50.0, "HSE06": 53.0}, {"note": "Its form is shallow in r²SCAN, and may ionise in a larger cell.", "r²SCAN": 106.0, "LAK": 110.0, "HSE06": 98.0}, {"note": "Its form is shallow in r²SCAN, and may ionise in a larger cell. Its form lies over another that a wider search found at its site.", "r²SCAN": 12.0, "LAK": 10.0, "HSE06": 10.0}, {"note": "Its form lies over another that a wider search found at its site.", "r²SCAN": 4.0, "LAK": 3.0, "HSE06": 3.0}, {"note": "Its form lies over another that a wider search found at its site. Its form relaxes to another structure in HSE06.", "r²SCAN": 6.0, "LAK": 5.0, "HSE06": 4.0}, {"note": "Its form lies over another that a wider search found at its site.", "r²SCAN": 8.0, "LAK": 7.0, "HSE06": 6.0}, {"note": "Its form is shallow in r²SCAN, and may ionise in a larger cell.", "r²SCAN": 138.0, "LAK": 139.0, "HSE06": 126.0}, {"note": "Its form is shallow in r²SCAN, and may ionise in a larger cell.", "LAK": 20.0, "HSE06": 16.0}, {"note": "Its form lies over another that a wider search found at its site.", "r²SCAN": 44.0, "HSE06": 39.0}, {"note": "Its form is shallow in r²SCAN, and may ionise in a larger cell.", "r²SCAN": 210.0, "LAK": 206.0, "HSE06": 203.0}, {"note": "Its form lies over another that a wider search found at its site."}, {"note": "Its form is shallow in r²SCAN, and may ionise in a larger cell.", "r²SCAN": 134.0, "LAK": 125.0, "HSE06": 123.0}, {"note": "Its form lies over another that a wider search found at its site.", "r²SCAN": 23.0, "LAK": 24.0, "HSE06": 20.0}, {"note": "Its form is shallow in r²SCAN, and may ionise in a larger cell.", "r²SCAN": 7.0, "LAK": 5.0, "HSE06": 4.0}, {"note": "Its form is shallow in r²SCAN, and may ionise in a larger cell.", "r²SCAN": 10.0, "LAK": 9.0, "HSE06": 7.0}, {"note": "Its form is shallow in r²SCAN, and may ionise in a larger cell. Its form lies over another that a wider search found at its site.", "r²SCAN": 88.0, "LAK": 85.0}, {"note": "Its form is shallow in r²SCAN, and may ionise in a larger cell.", "r²SCAN": 59.0, "LAK": 59.0, "HSE06": 50.0}, {"note": "Its form is shallow in r²SCAN, and may ionise in a larger cell.", "r²SCAN": 215.0, "HSE06": 204.0}, {"note": "Its form relaxes to another structure in HSE06.", "r²SCAN": 5.0, "LAK": 4.0, "HSE06": 4.0}, {"note": "Its form is shallow in r²SCAN, and may ionise in a larger cell. Its form lies over another that a wider search found at its site.", "LAK": 49.0, "HSE06": 42.0}, {"note": "Its form is shallow in r²SCAN, and may ionise in a larger cell.", "r²SCAN": 50.0, "LAK": 47.0, "HSE06": 42.0}, {"note": "Its form is shallow in r²SCAN, and may ionise in a larger cell.", "LAK": 67.0, "HSE06": 59.0}]}, {"quantity": "⁶⁷Zn's isotropic coupling at the metal with the most spin at charge 0 (with one electron trapped on metals), in MHz", "methods_and_checks": ["Plane-wave PAW DFT in VASP 6.6.1, with the potentials In_d, Ga_d_GW, Zn, O and H, at 450 eV, in a periodic amorphous cell of about 72 metal atoms, made self-consistent at the one k-point (¼, ¼, ¼). Each run begins with a rough one in PBEsol, which in a charged cell gives a BRMIX warning, as it starts from neutral atoms. Every run is a single point at a structure that r²SCAN relaxed in our DFT code, in a cell that a learned potential had quenched. A defect's structure is a minimum from a search about one site. It needn't be the lowest there, nor its charge the stable one. The cell has one defect for about 100 O, and a uniform background cancels any charge. Its O are matched to the perfect film's by the least movement, which also names any vacant site, and a distance from the defect is from the nearest of that site and its H. r²SCAN and LAK are meta-GGAs, and HSE06 is a screened hybrid. A hyperfine coupling, as ESR or ENDOR sees it, is between the cell's one unpaired electron and a nucleus, with the atoms at rest, scalar relativity and no spin–orbit coupling. It has an isotropic (Fermi contact) part and a dipolar one, and its principal values include both. The core's polarisation is included for O, and left out for the metals. The nuclear g-factors are 5.586 for ¹H, −0.758 for ¹⁷O, 1.231 for ¹¹⁵In, 1.344 for ⁶⁹Ga and 0.350 for ⁶⁷Zn, from PySCF's table. An atom's spin is that within its own sphere, so the atoms' spins add up to less than one, and H's small sphere holds only about 37% of a neutral H atom's. The spread is the share of the atoms over which the spin lies, by the participation ratio of their spins' sizes. The pattern's standard deviation is that in field of all the ESR lines together, resolved splittings included, from the couplings of all the cell's In, Ga and H, taken as those isotopes, over all directions, at a g of 2 and in a much greater field. It isn't one line's width, and where one nucleus gives most of it, ESR may see separate lines. In, Ga and Zn count as bonded to O within 2.65, 2.35 and 2.5 Å, and to H within 2.45, 2.2 and 2.25, and H to O within 1.3. Such a form is almost never the stable one, and many sites have none. Of about 2,100, 99% lay over the mean of the two neighbouring charges in HSE06, and a neutral H atom by 1.7 to 3.2 eV. In eight small radicals in r²SCAN, each element's largest principal values were on average within 3% of those of PySCF with all electrons. In another, whose spin lies in a p orbital of O, r²SCAN's isotropic part there was 50% too large, and HSE06's 4%. At a Zn with spin in its d shell, the core's term that is left out can exceed the isotropic coupling. In six defects' cells in r²SCAN, four k-points moved the largest isotropic coupling by at most 3%, though in three the gap closed, so a larger cell, which wasn't tried, might not hold the electron so. LAK's and HSE06's values are at r²SCAN's structure, and would differ at their own. No second code has repeated a film. Against the largest principal values at ten nuclei, of interstitial Zn in ZnSe, H in CaF₂, muonium in MgO and the radicals ZnH, GaO and InO, HSE06's median miss was 5%, with eight within 30%, which passes our bars of 15% and three quarters. r²SCAN's was 5%, and LAK's 6%. But the only Ga and In among them, in GaO and InO, were 46 and 68% too small in HSE06, 30 and 44% in r²SCAN, and 10 and 12% in LAK. We found no measured coupling of a vacancy, or in a film."], "members": [{"member": "cell 1, site 76, Zn 30 (2 O)", "note": "Its form is shallow in r²SCAN, and may ionise in a larger cell.", "r²SCAN": 502.0, "LAK": 532.0, "HSE06": 561.0}, {"note": "Its form is shallow in r²SCAN, and may ionise in a larger cell. Its form lies over another that a wider search found at its site.", "r²SCAN": 385.0, "LAK": 388.0, "HSE06": 409.0}, {"note": "Its form lies over another that a wider search found at its site.", "r²SCAN": 407.0, "LAK": 417.0}, {"member": "cell 3, site 84, Zn 24 (2 O)", "note": "Its form is shallow in r²SCAN, and may ionise in a larger cell.", "r²SCAN": 640.0, "LAK": 656.0, "HSE06": 668.0}, {"note": "Its form lies over another that a wider search found at its site.", "r²SCAN": 331.0, "LAK": 344.0, "HSE06": 354.0}, {"member": "cell 4, site 96, from a later search, Zn 43 (3 O)", "note": "Its form is shallow in r²SCAN, and may ionise in a larger cell."}, {"member": "cell 5, site 117, Zn 52 (3 O)", "note": "Its form is shallow in r²SCAN, and may ionise in a larger cell. Its form lies over another that a wider search found at its site.", "r²SCAN": 372.0, "LAK": 382.0, "HSE06": 395.0}, {"member": "cell 5, site 117, from a later search, Zn 52 (3 O)", "note": "Its form is shallow in r²SCAN, and may ionise in a larger cell.", "r²SCAN": 338.0, "LAK": 350.0, "HSE06": 367.0}, {"note": "Its form is shallow in r²SCAN, and may ionise in a larger cell. Its form lies over another that a wider search found at its site.", "r²SCAN": 331.0, "LAK": 342.0, "HSE06": 351.0}, {"note": "Its form is shallow in r²SCAN, and may ionise in a larger cell.", "r²SCAN": 308.0, "LAK": 334.0, "HSE06": 350.0}, {"member": "cell 7, site 147, Zn 68 (3 O)", "note": "Its form is shallow in r²SCAN, and may ionise in a larger cell.", "r²SCAN": 342.0, "LAK": 335.0, "HSE06": 359.0}]}, {"quantity": "⁶⁹Ga's isotropic coupling at the metal with the most spin at charge 0 (with one electron trapped on metals), in MHz", "methods_and_checks": ["Plane-wave PAW DFT in VASP 6.6.1, with the potentials In_d, Ga_d_GW, Zn, O and H, at 450 eV, in a periodic amorphous cell of about 72 metal atoms, made self-consistent at the one k-point (¼, ¼, ¼). Each run begins with a rough one in PBEsol, which in a charged cell gives a BRMIX warning, as it starts from neutral atoms. Every run is a single point at a structure that r²SCAN relaxed in our DFT code, in a cell that a learned potential had quenched. A defect's structure is a minimum from a search about one site. It needn't be the lowest there, nor its charge the stable one. The cell has one defect for about 100 O, and a uniform background cancels any charge. Its O are matched to the perfect film's by the least movement, which also names any vacant site, and a distance from the defect is from the nearest of that site and its H. r²SCAN and LAK are meta-GGAs, and HSE06 is a screened hybrid. A hyperfine coupling, as ESR or ENDOR sees it, is between the cell's one unpaired electron and a nucleus, with the atoms at rest, scalar relativity and no spin–orbit coupling. It has an isotropic (Fermi contact) part and a dipolar one, and its principal values include both. The core's polarisation is included for O, and left out for the metals. The nuclear g-factors are 5.586 for ¹H, −0.758 for ¹⁷O, 1.231 for ¹¹⁵In, 1.344 for ⁶⁹Ga and 0.350 for ⁶⁷Zn, from PySCF's table. An atom's spin is that within its own sphere, so the atoms' spins add up to less than one, and H's small sphere holds only about 37% of a neutral H atom's. The spread is the share of the atoms over which the spin lies, by the participation ratio of their spins' sizes. The pattern's standard deviation is that in field of all the ESR lines together, resolved splittings included, from the couplings of all the cell's In, Ga and H, taken as those isotopes, over all directions, at a g of 2 and in a much greater field. It isn't one line's width, and where one nucleus gives most of it, ESR may see separate lines. In, Ga and Zn count as bonded to O within 2.65, 2.35 and 2.5 Å, and to H within 2.45, 2.2 and 2.25, and H to O within 1.3. Such a form is almost never the stable one, and many sites have none. Of about 2,100, 99% lay over the mean of the two neighbouring charges in HSE06, and a neutral H atom by 1.7 to 3.2 eV. In eight small radicals in r²SCAN, each element's largest principal values were on average within 3% of those of PySCF with all electrons. In another, whose spin lies in a p orbital of O, r²SCAN's isotropic part there was 50% too large, and HSE06's 4%. At a Zn with spin in its d shell, the core's term that is left out can exceed the isotropic coupling. In six defects' cells in r²SCAN, four k-points moved the largest isotropic coupling by at most 3%, though in three the gap closed, so a larger cell, which wasn't tried, might not hold the electron so. LAK's and HSE06's values are at r²SCAN's structure, and would differ at their own. No second code has repeated a film. Against the largest principal values at ten nuclei, of interstitial Zn in ZnSe, H in CaF₂, muonium in MgO and the radicals ZnH, GaO and InO, HSE06's median miss was 5%, with eight within 30%, which passes our bars of 15% and three quarters. r²SCAN's was 5%, and LAK's 6%. But the only Ga and In among them, in GaO and InO, were 46 and 68% too small in HSE06, 30 and 44% in r²SCAN, and 10 and 12% in LAK. We found no measured coupling of a vacancy, or in a film."], "members": [{"member": "cell 1, site 86, Ga 0 (3 O)", "note": "Its form is shallow in r²SCAN, and may ionise in a larger cell.", "r²SCAN": 2900.0, "LAK": 3129.0, "HSE06": 3072.0}, {"member": "cell 2, site 83, Ga 3 (3 O)", "note": "Its form lies over another that a wider search found at its site. Its form relaxes to another structure in HSE06.", "r²SCAN": 1032.0, "LAK": 1056.0, "HSE06": 1118.0}, {"member": "cell 2, site 83, from a later search, Ga 3 (3 O)", "note": "Its form lies over another that a wider search found at its site.", "r²SCAN": 806.0, "LAK": 812.0, "HSE06": 878.0}, {"member": "cell 3, site 119, Ga 6 (3 O)", "note": "Its form is shallow in r²SCAN, and may ionise in a larger cell.", "r²SCAN": 3368.0, "LAK": 3625.0, "HSE06": 3572.0}, {"member": "cell 4, site 130, Ga 6 (3 O)", "note": "Its form lies over another that a wider search found at its site.", "r²SCAN": 2161.0, "LAK": 2250.0, "HSE06": 2228.0}, {"member": "cell 4, site 130, from a later search, Ga 6 (3 O)", "note": "Its form is shallow in r²SCAN, and may ionise in a larger cell.", "r²SCAN": 2582.0, "LAK": 2822.0, "HSE06": 2855.0}, {"note": "Its form is shallow in r²SCAN, and may ionise in a larger cell.", "r²SCAN": 2057.0, "LAK": 2174.0, "HSE06": 2162.0}, {"member": "cell 4, site 96, Ga 2 (3 O)", "note": "Its form lies over another that a wider search found at its site.", "r²SCAN": 1747.0, "LAK": 1895.0, "HSE06": 1864.0}, {"member": "cell 5, site 116, Ga 8 (3 O)", "note": "Its form is shallow in r²SCAN, and may ionise in a larger cell.", "r²SCAN": 1673.0, "LAK": 1793.0, "HSE06": 1846.0}, {"member": "cell 5, site 81, Ga 3 (3 O and 1 H)", "note": "Its form is shallow in r²SCAN, and may ionise in a larger cell.", "r²SCAN": 1742.0, "LAK": 1828.0, "HSE06": 1834.0}, {"member": "cell 6, site 100, Ga 3 (3 O)", "note": "Its form relaxes to another structure in HSE06.", "r²SCAN": 1217.0, "LAK": 1282.0, "HSE06": 1296.0}, {"r²SCAN": 1557.0, "LAK": 1603.0, "HSE06": 1610.0}, {"r²SCAN": 1190.0, "LAK": 1202.0, "HSE06": 1297.0}], "agreement": {"margin": 10.0, "all methods": {"on_each_member's_sign": {"agree": 13, "disagree": 0}, "on_each_pair's_order": {"agree": 75, "disagree": 1, "too_close_to_tell": 2}}, "LAK against r²SCAN": {"on_each_member's_sign": {"agree": 13, "disagree": 0}, "on_each_pair's_order": {"agree": 77, "disagree": 0, "too_close_to_tell": 1}, "mean_difference": 111.0, "mean_absolute_difference_as_percent_of_the_mean_size": 6.0, "mean_absolute_difference_in_changes_between_members_as_percent_of_their_mean_size": 11.4}, "HSE06 against r²SCAN": {"on_each_member's_sign": {"agree": 13, "disagree": 0}, "on_each_pair's_order": {"agree": 75, "disagree": 1, "too_close_to_tell": 2}, "mean_difference": 123.0, "mean_absolute_difference_as_percent_of_the_mean_size": 6.7, "mean_absolute_difference_in_changes_between_members_as_percent_of_their_mean_size": 8.1}}}]}